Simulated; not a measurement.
{"step": "CH3CHCH2* → CH2CHCH2* + H*", "face": "RhAl(110)", "about": "Part of a network of reactions for the thermal atomic layer deposition of RhAl on itself. The slab was cut from the crystal at rev-vdW-DF2's lattice (a = 2.990 Å), and is 6.4 Å thick, with its lowest 50% of atoms held and Al and Rh outermost. In rev-vdW-DF2 it had the lowest surface energy of 8 endings of 5 low-index faces that aren't polar, each in its smallest cell, at chemical potentials midway between those of the film's equilibria with its two neighbouring solids. In rev-vdW-DF2's tests of this slab with Cl, CO and an adatom, a finer k-mesh than the energies' moved an energy of adsorption by up to 0.04 eV (2.3%), a wider cell (where the site was the same) by 0.009 eV (0.5%), and more held layers by 0.06 eV (3.7%), where the percentages are of those energies' mean size.", "method": "Plane-wave PAW DFT in our DFT code. rev-vdW-DF2 made the structures and vibrations, from starts that learned potentials proposed, and r²SCAN+rVV10, optB88-vdW and RPBE are single points on those structures. optB88-vdW is close kin to rev-vdW-DF2, so their agreement shows little, and RPBE has no dispersion, so it binds large fragments too weakly. A star marks what is adsorbed. Each fragment is alone in its cell on a clean face, where a film that grows is crowded and rough. Energies are electronic, with no zero-point energy unless they say so. The slab is Al32Rh32, with its lowest 32 atoms held, in a cell of 1.01 nm² by 22.5 Å, with a dipole correction. Its k-mesh is 2×2 shifted for structures and 3×3 for energies, which are extrapolated from a Gaussian smearing of 0.2 eV. Each energy had a search for lower electronic states. rev-vdW-DF2's also tested for a magnet, and the other methods have spin only where it found one. Wavenumbers are with the slab held still, so by the reduced mass the stretch of a bond to one of its atoms is too low, by up to about half where that atom is much the lighter. Reactants and products are each at their lowest found, and apart, from runs that aren't among those timed here. Free molecules and solids were relaxed in rev-vdW-DF2 too, in cells and meshes of their own, and each method has one cutoff for them and the slab. Atoms count as bonded within 1.22 times the sum of their covalent radii plus 0.1 Å, and hollows of different stacking aren't told apart.", "search": "The learned potential PET-MAD began 18 scans and 40 guesses with the bonds half made, and refined the lowest, which it also tried at 24 other places. Another learned potential climbed from 32 copies of the lowest tops. DFT tried 3 of the lowest paths, and a lower one may exist. Moves between sites and conformers are taken to be faster than the step. One calculator jumped between all these structures, which is the likely cause of any warning on its trajectory's energy.", "known_errors": ["Against 15 barriers of small molecules on Ru, Rh, Ir and NiAl, derived from measurements (three are those of functionals that match molecular beams, one of them RPBE), the mean absolute error was 0.41 eV (46% of the mean size) in rev-vdW-DF2, 0.50 (55%) in r²SCAN+rVV10, 0.35 (39%) in optB88-vdW and 0.16 (18%) in RPBE. On average rev-vdW-DF2 put the 7 from the gas 0.56 eV (77%) too low, the 5 splittings on the surface 0.29 eV (31%) too low and the 3 recombinations 0.28 eV (22%) too high. In rev-vdW-DF2, 29 differences between them of over 0.2 eV (0.87 on average) were 58% off, and 86% had the right sign. So rev-vdW-DF2 missed our pass mark (0.2 eV and 25%, with differences under 50% off and 85% right in sign). RPBE met it. Trends between faces are barely tested. No measured case had a halogen, a precursor or a large ligand, or was on Mo or a silicide.", "A random 162 steps were searched again on PET-MAD alone, about three times as hard and from another seed. In rev-vdW-DF2 its top was over 0.1 eV lower (about 14% of a typical barrier) in 24, and that much higher in 11. Only 10 of the lower ones were converged saddles that lead to the products, and those were at most 0.5 eV lower.", "As a test of the program alone, VASP made r²SCAN+rVV10 single points on the same structures for 1099 steps of smaller fragments without spin. Its barriers differed from our DFT code's by a mean 0.004 eV (0.6% of their mean size), and by at most 0.03."], "outcome": "The top is a saddle that was converged on DFT's forces, with a negative curvature along its mode. DFT relaxations from its two sides gave the structures before and after it. Those could stop at 0.05 eV/Å, so either may be a shelf and no true minimum.", "top_above_the_reactants_eV": {"rev-vdW-DF2": 0.67, "r²SCAN+rVV10": 0.64, "optB88-vdW": 0.78, "RPBE": 0.83, "range": "0.19 eV, 26% of their mean size (0.14 eV without RPBE)"}, "top_above_the_free_molecule_eV": {"rev-vdW-DF2": -0.36, "r²SCAN+rVV10": -0.56, "optB88-vdW": -0.2, "RPBE": 0.62, "range": "1.18 eV, 271% of their mean size (0.36 eV without RPBE)", "signs": "differ, but only by RPBE's"}, "reaction_energy_eV": {"rev-vdW-DF2": -0.12, "r²SCAN+rVV10": -0.17, "optB88-vdW": -0.03, "RPBE": 0.07, "range": "0.24 eV, of values near zero (0.14 eV without RPBE)", "signs": "differ, but only by RPBE's"}, "rates": {"about": "By transition-state theory, at kT/h over the highest in free energy of the top and the two sides, with no tunnelling, diffusion or count of equivalent paths. Where two fragments meet, a constant is per site, and is to be multiplied by both coverages. The adsorbate's atoms vibrate harmonically on a rigid slab, with imaginary modes and those under 50 cm⁻¹ raised to that, which understates the entropy of what is loosely bound.", "°C": [200, 300, 400], "forward": {"rev-vdW-DF2_zero_point_change_to_the_top_eV": -0.15, "rev-vdW-DF2_prefactor_over_the_top_at_300_°C_per_s": "3.0e+12", "log10_rate_constant_per_s": {"rev-vdW-DF2": [6.9, 7.9, 8.6], "r²SCAN+rVV10": [7.2, 8.2, 8.8], "optB88-vdW": [5.7, 6.9, 7.8], "RPBE": [5.2, 6.5, 7.4], "range": [2.0, 1.7, 1.4], "range_without_RPBE": [1.5, 1.3, 1.0]}}, "backward": {"rev-vdW-DF2_zero_point_change_to_the_top_eV": 0.01, "rev-vdW-DF2_prefactor_over_the_top_at_300_°C_per_s": "1.2e+13", "log10_rate_constant_per_s": {"rev-vdW-DF2": [4.6, 6.1, 7.2], "r²SCAN+rVV10": [4.3, 5.9, 7.0], "optB88-vdW": [4.3, 5.9, 7.0], "RPBE": [4.9, 6.3, 7.4], "range": [0.6, 0.4, 0.4], "range_without_RPBE": [0.3, 0.2, 0.2]}}, "from_the_gas": {"about": "Of an ideal gas that is trapped at every collision, and then either leaves or takes this step, on 15 sites a nm².", "collisions_per_site_and_s_at_10_Pa": [12000.0, 11000.0, 10000.0], "log10_chance_per_collision": {"rev-vdW-DF2": [-0.3, -0.8, -1.2], "r²SCAN+rVV10": [0.0, 0.0, -0.2], "optB88-vdW": [-1.7, -2.1, -2.4], "RPBE": [-10.5, -9.4, -8.5], "range": [10.5, 9.4, 8.3], "range_without_RPBE": [1.7, 2.1, 2.2]}}}, "in_rev-vdW-DF2": {"apart": {"CH3CHCH2*": "C to 1 Rh (×2)", "CH2CHCH2*": "C to 1 Rh (×3)", "H*": "H to 1 Al and 2 Rh"}, "along_the_path": {"before": {"eV_against_the_top_on_the_structures_mesh": -0.68, "parting_C6–H9_Å": 1.1, "bonded": "C to 1 Rh (×2)"}, "top": {"eV_against_the_top_on_the_structures_mesh": 0.0, "parting_C6–H9_Å": 1.55, "bonded": "C to 1 Rh (×3); H to 1 Rh"}, "after": {"eV_against_the_top_on_the_structures_mesh": -0.68, "parting_C6–H9_Å": 2.6, "bonded": "C to 1 Rh (×3); H to 1 Al and 2 Rh"}}, "at_the_top": {"bonds_to_the_slab_Å": {"C1–Rh(s)": [2.21], "C4–Rh(s)": [2.34], "C6–Rh(s)": [2.29], "H9–Rh(s)": [1.63]}, "own_bonds_Å": {"C1–H2": 1.09, "C1–H3": 1.09, "C1–C4": 1.42, "C4–H5": 1.1, "C4–C6": 1.49, "C6–H7": 1.1, "C6–H8": 1.1}, "bader_charge_e": -0.2, "bader_charges_e": {"C1": -0.12, "H2": 0.02, "H3": 0.04, "C4": -0.11, "H5": 0.02, "C6": -0.1, "H7": 0.03, "H8": 0.04, "H9": -0.03}, "work_function_eV": {"clean": 5.05, "with_it": 4.34}, "d_band_centre_of_the_bonded_atoms_when_clean_eV": -1.61, "largest_move_of_a_slab_atom_Å": 0.19, "wavenumbers_cm-1": "877i 91 104 113 223 284 388 405 535 735 811 890 909 934 1049 1130 1178 1213 1350 1419 1453 1870 2963 2971 3010 3041 3102", "structure_Å": "C1 0.00 0.00 2.19; H2 -0.93 0.50 2.49; H3 0.91 0.48 2.54; C4 -0.01 -1.41 2.04; H5 0.93 -1.94 2.24; C6 -1.22 -2.25 2.23; H7 -2.03 -1.69 2.71; H8 -1.00 -3.16 2.81; H9 -2.29 -2.98 1.39; Rh(s) 0.21 -0.28 0.00; Rh(s) -1.48 -2.70 0.00"}}, "notes": ["No barrier was sought between the gas and its adsorbed state."], "run_times": ["a search for a fragment's poses with the learned potential PET-MAD (73 atoms): 223 s on 16 vCPUs (AMD EPYC).", "a search for a step's saddles with the learned potential PET-MAD (73 atoms): 666 s on 16 vCPUs (AMD EPYC).", "rev-vdW-DF2 search for a saddle and its ends in our DFT code, with the learned potential PET-MAD choosing the steps (73 atoms): 429 s on 16 vCPUs (AMD EPYC).", "rev-vdW-DF2 relaxation of a slab in our DFT code (64 atoms): 21 s on 16 vCPUs (AMD EPYC).", "rev-vdW-DF2 single point on a slab in our DFT code, with a search for lower electronic states, 3 runs (64 to 73 atoms): 12 to 165 s each on 16 vCPUs (AMD EPYC).", "r²SCAN+rVV10 single point on a slab in our DFT code, with a search for lower electronic states, 2 runs (64 to 73 atoms): 55 to 97 s each on 16 vCPUs (AMD EPYC).", "optB88-vdW single point on a slab in our DFT code, with a search for lower electronic states, 2 runs (64 to 73 atoms): 19 to 37 s each on 16 vCPUs (AMD EPYC, Intel Xeon).", "RPBE single point on a slab in our DFT code, with a search for lower electronic states, 2 runs (64 to 73 atoms): 16 to 27 s each on 16 vCPUs (AMD EPYC).", "searches for saddles and their ends with a learned potential, and not DFT (73 atoms): 20 s on one shared H100.", "rev-vdW-DF2 force constants of an adsorbate by finite differences in our DFT code, 2 runs (73 atoms): 224 to 274 s each on 16 vCPUs (AMD EPYC, Intel Xeon)."]}